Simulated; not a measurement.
{"film": "amorphous Na₂Si₂O₅", "guest": "Ca", "method": "Plane-wave PAW DFT in our DFT code, at Γ, in fixed periodic cells with one added atom of the guest. Many starts were proposed by a learned potential, and r²SCAN found every structure here, with a cutoff of 330 eV, coarse grids and a held total spin. Energies are single points at those structures, with a free spin and the program's search for lower electronic states, in r²SCAN, r²SCAN+rVV10 and PBEsol at 570 eV, and in HSE06 and DD-PBE0 at 510 eV. (The cutoffs are smooth, and the program's warnings quote their upper ends, 10% higher.) Another method may prefer another site, spin or path than r²SCAN's. DD-PBE0 is PBE0 with 1/ε∞ of exact exchange, here 0.44. A full shell with a wide gap was tested for a magnetic state only in r²SCAN. There is no spin–orbit coupling, and no thermal or zero-point term. A cell's highest filled and lowest empty Kohn–Sham levels are given where they lie at the guest, shifted for its images, which can put them outside the gap.", "cells": "The film is modelled by 6 periodic cells, with no surface, which were chosen from 8 for a low energy, a wide gap and few dangling bonds. First the learned potential PET-MAD-S 1.6 quenched them from the melt at a median rate of about 70 K/ps, with springs to keep hot anions from pairing. r²SCAN, in an earlier build of our DFT code, then aged each by keeping whichever of over 100 local disturbances lowered it, and r²SCAN+rVV10 relaxed it to zero stress. This record uses 2 of them.", "check_against_measurements": "We found no measured energy of solution or charge level to check these against. Ten ions' bonds in silica, two silicate glasses and As₂Se₃ were a mean of 3.7% from those in X-ray absorption, and mostly too long, which missed our mark of 3%. The measured ions have compensating charges nearby, which these lack, and six are in a glass of another composition.", "known_errors": "Cells scatter by a median 0.14 eV, and in 10 trials another seed's first search moved the stablest energy by a mean of 0.15 eV (each about 6% of a typical one), and at worst by 0.65 eV. In cells four times as large, 9 energies at charge +1 moved by a mean of 0.02 eV (about 1%), 16 at +2 by 0.10 eV (2%), and 10 at higher charges by 0.25 eV (5%), and at worst by 0.53 eV. About a tenth of charged sites have a potential that is centred away from the guest, and can be further off. VASP's r²SCAN, at the same structures, differed from 21 energies of solution by a mean of 0.04 eV (1.5%). A search twice as hard found a site over 0.1 eV lower for 16 of 81 charges, and ended that much higher for 3. Real films have rarer and deeper sites, and other defects, than a few small cells do, and their density may differ.", "film_alone": {"atoms_in_a_cell": {"Na": 24, "O": 60, "Si": 24}, "density_g_per_cm3": 2.49, "r²SCAN_permittivity_at_Γ_as_a_median_of_three_cells": {"static": 5.92, "optical": 2.27}, "gap_at_Γ_eV": {"r²SCAN": 4.28, "r²SCAN+rVV10": 4.16, "PBEsol": 3.69, "HSE06": 5.36, "DD-PBE0": 8.0}}, "definitions": "An energy of solution is that of moving one atom from its own crystal (fcc Ca, relaxed in each semilocal method on a dense mesh), or from the vacuum, to the lowest site found in a cell. Any electrons go to or from the middle of that method's gap. A real contact sets another Fermi level, and each eV higher adds the charge × 1 eV, so a negative energy needn't mean that the metal dissolves. A charge is the whole cell's, and needn't be the guest's oxidation state. Its images are corrected by Kumagai and Oba's scheme. Charges from 0 to +2 were tried. A learned potential relaxed over 100 starts in a cell, in its voids and its bonds, and at each charge r²SCAN relaxed the lowest few and some others. In cell 1 r²SCAN also started from low sites found there for Ru, Ir and Ag. In cell 2 r²SCAN also started from low sites found there for Mn, Mo and Ag. The guest replaces no atom, so a slow reaction with the film could end lower. A charge has values only if r²SCAN leaves no loose electron, hole or spin in the film in at least half of the cells, though the film's own bonds may take up or give a pair of electrons. A level under 0 or over the gap lies in a band. Two of the film's atoms count as bonded up to 0.33 Å over their covalent radii's sum, unless both are Si, Ge, B or P and they share two or more N, O or C neighbours. A bond is listed as broken or made only if their distance also changes by over 0.5 Å, and a metal's contacts with metals, Si or Ge aren't listed.", "stablest_charge_at_mid-gap": {"r²SCAN": "+2", "r²SCAN+rVV10": "+2", "PBEsol": "+2", "HSE06": "+2", "DD-PBE0": "+2"}, "its_mean_energy_of_solution_eV": {"from_its_crystal": {"r²SCAN": -3.97, "r²SCAN+rVV10": -4.22, "PBEsol": -3.8}, "from_the_free_atom": {"r²SCAN": -6.08, "r²SCAN+rVV10": -6.45, "PBEsol": -5.91, "HSE06": -6.13, "DD-PBE0": -6.87}}, "mean_charge_levels_over_the_valence_edge_eV": {"r²SCAN": {"+2/0": 3.48}, "r²SCAN+rVV10": {"+2/0": 3.44}, "PBEsol": {"+2/0": 3.14}, "HSE06": {"+2/0": 4.38}, "DD-PBE0": {"+2/0": 6.09}}, "methods_agree_on": {"the_stablest_charge": true, "the_sign_from_its_crystal": true, "the_sign_from_the_free_atom": true}, "by_charge": {"0": {"mean_from_its_crystal_eV": {"r²SCAN": -1.29, "r²SCAN+rVV10": -1.49, "PBEsol": -1.21}, "mean_from_the_free_atom_eV": {"r²SCAN": -3.4, "r²SCAN+rVV10": -3.73, "PBEsol": -3.32, "HSE06": -2.73, "DD-PBE0": -2.69}, "r²SCAN_lowest_sites": {"cell 1": {"from_its_crystal_eV": -1.45, "film's_bonds_changed": {"broken": {"Na–O": 12, "Si–O": 1}, "made": {"Na–O": 9}}, "neighbours_Å": "O 2.20, O 2.25, O 2.34, O 2.34, O 2.53, O 2.59", "guest's_Bader_charge_e": 1.6, "cell's_moment_μB": 0, "highest_filled_level": {"over_the_film's_valence_edge_eV": 1.37, "share_on_the_guest": 0.0}, "atoms_within_3.6_Å_of_the_guest_xyz": "O 0.22 2.13 -0.47; O 0.66 -0.06 2.15; O 0.82 -2.17 -0.27; O -2.16 0.28 0.86; O -1.92 -0.29 -1.63; O 2.54 -0.33 -0.37; Si -3.00 -0.26 -0.41; Na -0.76 2.40 1.76; Na -1.32 -1.11 2.60; Na -1.36 1.98 -2.27; Si 2.55 -1.99 -0.73; O -1.50 -2.91 0.68; Si 1.55 3.00 -0.48; Si -0.06 -3.44 0.20; Na -0.83 -2.13 -2.63; Si 1.51 0.90 3.10"}, "cell 2": {"from_its_crystal_eV": -1.14, "film's_bonds_changed": {"broken": {"Na–O": 8, "Si–O": 1}, "made": {"Na–O": 5}}, "neighbours_Å": "O 2.15, O 2.31, O 2.36, O 2.47, O 2.65, O 2.70, O 2.90, Na 2.90", "guest's_Bader_charge_e": 1.62, "cell's_moment_μB": 0, "atoms_within_3.6_Å_of_the_guest_xyz": "O -0.30 2.07 0.51; O -2.24 -0.57 -0.06; O 1.79 0.25 1.51; O 1.77 0.46 -1.66; O -1.45 0.95 -2.00; O 0.13 -2.62 0.66; O -0.36 -0.07 2.88; Na 2.67 -1.13 -0.11; Si -2.80 0.44 -1.17; Na 2.15 2.26 0.53; Si 1.33 0.33 3.07; Na -2.85 0.66 1.88; Na -2.29 -2.34 1.33; O 1.54 -2.78 -1.56; Si 0.41 -3.51 -0.60"}}}, "+2": {"mean_from_its_crystal_eV": {"r²SCAN": -3.97, "r²SCAN+rVV10": -4.22, "PBEsol": -3.8}, "mean_from_the_free_atom_eV": {"r²SCAN": -6.08, "r²SCAN+rVV10": -6.45, "PBEsol": -5.91, "HSE06": -6.13, "DD-PBE0": -6.87}, "r²SCAN_lowest_sites": {"cell 1": {"from_its_crystal_eV": -3.91, "charge_correction_in_that_eV": 0.99, "film's_bonds_changed": {"broken": {"Na–O": 26, "Si–O": 1}, "made": {"Na–O": 26, "Si–O": 1}}, "neighbours_Å": "O 2.31, O 2.34, O 2.36, O 2.47, O 2.59, O 2.64", "guest's_Bader_charge_e": 1.65, "cell's_moment_μB": 0, "atoms_within_3.6_Å_of_the_guest_xyz": "O 0.61 1.21 1.87; O -0.97 0.82 -1.97; O 1.49 -1.59 0.90; O -2.39 -0.54 0.26; O 1.85 1.45 -1.09; O 1.34 -1.02 -2.04; Si 1.81 0.47 -2.35; Na -0.96 -1.43 -2.57; Na 1.80 2.89 0.77; Na -2.63 1.36 1.84; Si 1.30 -3.14 0.87; Na 2.84 -0.09 2.08"}, "cell 2": {"from_its_crystal_eV": -4.03, "charge_correction_in_that_eV": 0.87, "film's_bonds_changed": {"broken": {"Na–O": 32, "Si–O": 1}, "made": {"Na–O": 33, "Si–O": 1}}, "neighbours_Å": "O 2.22, O 2.25, O 2.26, O 2.34, O 2.35", "guest's_Bader_charge_e": 1.62, "cell's_moment_μB": 0, "atoms_within_3.6_Å_of_the_guest_xyz": "O -2.05 0.75 -0.41; O 1.61 -0.96 1.25; O 0.86 1.97 0.71; O 0.60 0.24 -2.25; O -0.20 -2.00 -1.22; Si 0.22 -1.29 -2.58; Na -0.73 2.02 -2.34; Na 2.27 -2.43 -0.55; Na 3.27 0.56 0.72; Si 1.44 -1.53 2.70; Na -2.54 0.85 2.19; Si 1.77 2.98 -0.09"}}}}, "charges_with_no_value": {"+1": "In r²SCAN an electron lies in the film, away from the guest, in most or all of the cells."}, "run_times": ["the guest's starting places, by geometry alone, 2 runs: 8 to 9 s each on 4 vCPUs (AMD EPYC 9755).", "relaxations with a learned potential, and not DFT, 12 runs (109 atoms): 6 to 41 s each on one shared H100.", "relaxations at each charge, in r²SCAN at the searches' cutoff, in our DFT code, 2 runs (109 atoms): 35 to 41 s each on one H100.", "relaxations at each charge, in r²SCAN at the searches' cutoff, in our DFT code, 6 runs (109 atoms): 33 to 594 s each on 4 vCPUs (AMD EPYC 9755).", "relaxations of the film with the guest taken out, in r²SCAN at the searches' cutoff, in our DFT code, 4 runs (108 atoms): 265 to 750 s each on 4 vCPUs (AMD EPYC 9755).", "single points in r²SCAN, with the search for lower states, in our DFT code, 4 runs (108 atoms): 53 to 150 s each on 8 vCPUs (AMD EPYC 9755).", "single points in r²SCAN, then r²SCAN+rVV10, then PBEsol, with the search for lower states, in our DFT code, 6 runs (108 to 109 atoms): 43 to 116 s each on 8 vCPUs (AMD EPYC, AMD EPYC 9755).", "single points in HSE06, then DD-PBE0, with the search for lower states, in our DFT code, 2 runs (108 atoms): 13 to 14 s each on one H200.", "single points in HSE06, then DD-PBE0, with the search for lower states, in our DFT code, 4 runs (109 atoms): 14 to 28 s each on one H100.", "the free atom in r²SCAN, in our DFT code (1 atoms): 54 s on 8 vCPUs (AMD EPYC).", "the free atom in r²SCAN+rVV10, in our DFT code (1 atoms): 56 s on 8 vCPUs (AMD EPYC).", "the free atom in PBEsol, in our DFT code (1 atoms): 7 s on 8 vCPUs (AMD EPYC).", "the free atom in HSE06, in our DFT code (1 atoms): 33 s on 8 vCPUs (AMD EPYC).", "the free atom in DD-PBE0, in our DFT code (1 atoms): 203 s on 8 vCPUs (Intel Xeon).", "the guest's own crystal, relaxed in r²SCAN, in our DFT code (1 atoms): 35 s on 8 vCPUs (AMD EPYC).", "the guest's own crystal, relaxed in r²SCAN+rVV10, in our DFT code (1 atoms): 47 s on 8 vCPUs (AMD EPYC).", "the guest's own crystal, relaxed in PBEsol, in our DFT code (1 atoms): 14 s on 8 vCPUs (AMD EPYC)."]}